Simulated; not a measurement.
{"formula": "Y2CuSb", "space_group": "Amm2", "property": "altermagnetism and spin splitting", "method": {"name": "r²SCAN", "program": "dft", "known_error": "Its classing of a given order agreed with a second analysis for all 137 antiferromagnets in our tests, so it is as sure as the calculated order and structure."}, "notes": ["The values leave out spin–orbit coupling.", "The remaining notes are on the crystal's structure and ground state.", "r²SCAN can give a metal moments that are too large, or that the real one lacks, and can choose the wrong order."], "structure": {"cell": {"a": 4.182, "b": 4.192, "c": 11.229}, "sites": [["Y", "2a", 0, 0, 0], ["Y", "2b", 0.5, 0, 0.2946], ["Cu", "2a", 0, 0, 0.7366], ["Sb", "2b", 0.5, 0, 0.5809]], "relaxed_in": "r²SCAN", "starting_structure": "a calculated one from the Alexandria database"}, "values": {"is_altermagnet": false, "largest_spin_moment_within_a_sphere_μB": 0.17}, "ground_state": {"method": "r²SCAN", "program": "dft", "energy_above_hull_meV_per_atom": 53, "magnetic_order": "antiferromagnetic"}, "notes_on_the_results": {"notes": ["In the calculated order, spins are parallel out to 5.92 Å, and opposed in all of the Y1–Y1 pairs at 5.99 Å and in all at 7.31 Å. An element's sites are numbered as they come in the structure. The real crystal's pattern can be another.", "It isn't an altermagnet, since a translation takes one spin's atoms to the other's, which makes the two spins' bands the same at every k-point. None of the orders that were searched is one."]}}